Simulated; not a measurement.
{"material": "amorphous Sr₅₀Zr₅₀ oxide", "nominal_atomic_percent": {"O": 60.0, "Sr": 20.0, "Zr": 20.0}, "how_its_cells_were_made": "The learned potential PET-MAD-S 1.6 cooled 6 melts of about 100 atoms (starting temperature 3900 to 4300 K) at 86 to 280 K/ps, with its pressure corrected to DFT's, to 45% of their starting temperature, and then to 300 K in a few ps. VASP, in r²SCAN+rVV10 without spin, then relaxed each glass's atoms and volume at 0 K. Springs kept the hot anions from pairing. So fast a quench leaves more disorder than a real glass has, and the composition may really crystallise or unmix.", "cell": "Number 6 of 6. One cell's values scatter about the glass's.", "atoms_in_the_cell": {"O": 60, "Sr": 20, "Zr": 20}, "structure": {"method": "A learned potential's quench, last relaxed in r²SCAN+rVV10 by our DFT code.", "cubic_cell_side_angstrom": 11.525, "positions_angstrom": {"O": [[3.92, 1.76, 4.89], [7.15, 2.47, 9.15], [10.92, 10.14, 1.15], [1.72, 6.0, 10.27], [8.11, 6.84, 5.09], [6.78, 7.28, 8.44], [5.12, 5.24, 0.42], [11.08, 9.19, 10.13], [5.84, 7.87, 0.41], [11.31, 8.88, 4.01], [6.11, 2.87, 2.6], [1.57, 6.01, 1.59], [5.28, 4.83, 8.81], [10.62, 10.33, 7.0], [8.41, 2.6, 4.39], [1.41, 8.74, 6.65], [8.64, 8.9, 1.96], [7.51, 5.71, 2.42], [8.71, 9.79, 4.75], [1.69, 0.31, 9.54], [11.51, 5.7, 6.54], [6.39, 0.34, 4.25], [11.03, 0.03, 4.35], [7.74, 4.96, 10.69], [10.75, 7.17, 0.92], [1.96, 3.05, 2.19], [11.25, 1.17, 0.36], [1.51, 0.38, 6.81], [3.51, 8.85, 1.8], [10.31, 2.16, 7.46], [5.01, 6.52, 3.39], [8.25, 4.71, 7.79], [2.94, 5.83, 7.22], [4.54, 2.4, 8.05], [5.17, 11.04, 11.15], [2.18, 9.54, 11.09], [5.4, 6.9, 6.07], [10.53, 0.27, 9.6], [4.16, 8.08, 9.07], [10.42, 4.86, 3.39], [5.15, 9.29, 4.8], [10.4, 5.69, 9.83], [0.75, 3.37, 4.71], [8.88, 0.27, 2.17], [6.03, 4.17, 5.53], [4.29, 11.27, 6.86], [8.6, 10.32, 10.79], [11.43, 3.92, 0.87], [8.24, 7.5, 10.86], [8.2, 1.98, 0.15], [3.29, 2.89, 11.27], [2.02, 0.37, 0.93], [2.42, 10.56, 4.48], [0.67, 2.91, 9.85], [9.52, 7.95, 8.23], [2.14, 5.56, 4.27], [7.84, 10.45, 8.0], [6.84, 1.83, 6.58], [4.47, 11.23, 2.52], [1.84, 2.97, 7.29]], "Sr": [[5.9, 8.73, 2.59], [7.03, 8.81, 6.3], [8.95, 0.52, 5.97], [0.59, 7.13, 8.5], [4.08, 4.35, 2.36], [1.55, 1.23, 3.59], [3.53, 7.16, 11.49], [9.41, 3.23, 9.69], [2.9, 4.06, 9.2], [8.79, 3.43, 2.17], [5.8, 3.19, 10.96], [2.79, 9.97, 8.39], [3.32, 7.64, 4.93], [9.87, 3.97, 5.79], [6.07, 0.48, 8.53], [10.24, 7.85, 5.96], [6.5, 0.65, 1.74], [1.16, 8.44, 2.04], [9.44, 6.93, 3.06], [6.45, 9.11, 10.08]], "Zr": [[9.42, 0.46, 0.23], [1.47, 2.39, 0.27], [4.5, 11.09, 4.59], [9.63, 8.7, 0.2], [0.18, 5.65, 11.45], [0.74, 10.33, 5.6], [6.51, 3.55, 7.67], [6.43, 5.89, 4.58], [0.44, 1.55, 8.33], [3.59, 10.6, 0.79], [8.49, 6.33, 9.12], [6.47, 2.33, 4.57], [6.85, 6.17, 0.54], [0.65, 10.87, 10.97], [4.86, 6.59, 7.97], [3.33, 1.55, 6.76], [9.67, 10.05, 8.72], [9.83, 10.3, 3.23], [0.8, 4.57, 2.94], [1.6, 4.72, 6.04]]}}, "density": {"method": "The volume that VASP's r²SCAN+rVV10 gave after the learned potential's quench.", "known_error": "It was 4% from the measured density (root mean square) in 45 oxide glasses and dense films.", "g_per_cm3": 4.92}, "thermal_conductivity": {"method": "Calculated by the harmonic theory of Allen and Feldman, in r²SCAN+rVV10 without spin, by our plane-wave PAW DFT code. That relaxed the cell's atoms again at its volume, to 0.003 eV/Å, and found its force constants by perturbation theory, at 500 eV and Γ. They were interpolated to 4×4×4 wavevectors, with the long-ranged forces of the Born charges. A mode's diffusivity sums its couplings to the others by the heat flux, and we gave that sum's delta function a Gaussian's standard deviation of 0.93 meV, which is four spacings of the lower half of the modes. The modes have Bose–Einstein statistics, and the structure is frozen at every temperature. Anharmonicity, the long free paths of sound waves, any electrons' heat and a film's interfaces are left out.", "known_error": "It usually reads low, and it failed its check on films. For about 55 bulk oxide glasses at room temperature, it gave a median 0.8 of the measured value, and 0.65 to 1.1 for eight in ten. About a quarter of those were measured as diffusivities, which we multiplied by our own heat capacities. For 19 oxide and nitride films the median was 0.8 too, but that range was 0.5 to 1.6, and it predicted the changes between one laboratory's films no better than assuming none. In–Zn and In–Ga–Zn oxides read 0.45 to 0.75, and no oxide of Hf or Zr could be checked. Other temperatures are nearly unchecked, and the cold values can be much lower still, as Si₃N₄'s was at 100 K.", "at_300_k_w_per_m_k": 0.744, "along_x_y_and_z_at_300_k_w_per_m_k": [0.715, 0.723, 0.795], "by_temperature_w_per_m_k": {"100 K": 0.42, "150 K": 0.554, "200 K": 0.643, "250 K": 0.703, "300 K": 0.744, "400 K": 0.793, "500 K": 0.819, "600 K": 0.834}}, "dielectric_response": {"method": "Perturbation theory in r²SCAN+rVV10 by our DFT code, on a shifted 2×2×2 mesh, with the ions' part from the harmonic modes at Γ. One soft mode can dominate that part in a cell.", "known_error": "These weren't themselves checked against measurements. In 356 oxide cells both constants were a median 2% above those of a method in VASP, whose static constant erred by about 25% against measured oxides. That one was 1.6 to 1.8 times too high for five of nine films with much La or Zr, and only 0.4 to 0.6 of the four highest measured constants, those of Nb₂O₅, SrTa₂O₆, LaLuO₃ and a bismuth borate.", "electronic_dielectric_constant": 3.78, "static_dielectric_constant": 16.7, "mean_born_charges_e": {"O": -2.38, "Sr": 2.52, "Zr": 4.6}}, "notes_on_the_results": {"remarks": ["1 of the 6 melts showed Bragg peaks at first, and ended amorphous only when cooled again, faster."]}, "run_times": ["r²SCAN+rVV10 relaxation, perturbation theory with a field and Allen–Feldman sums in our DFT code (100 atoms): 626 s on 16 vCPUs (AMD EPYC)."]}